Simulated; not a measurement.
{"formula": "Y2SiSe", "space_group": "I4_1/amd", "property": "Bader charges", "method": {"name": "r²SCAN, with Bader's analysis of the density", "program": "our DFT code", "known_error": "In our tests on over 100 crystals, our DFT code's and VASP's mean charges of an element differed by 0.01 e in the median, and by about 0.3 e at most, in perchlorates, where our DFT code's match a calculation with all the electrons."}, "notes": ["A Bader charge is not an oxidation state: in a salt it's usually smaller, and in an alloy it also counts how the atoms share the space.", "Our own script averages the atoms' charges, and gives any maximum of the density on a bond between two like atoms of a non-metal or metalloid to those atoms.", "Electrons between the atoms, as in an electride, count as an atom's unless the density has a maximum there."], "values": {"mean_charges_e": {"Y": 1.75, "Si": -2.02, "Se": -1.49}, "mean_basin_volumes_Å3": {"Y": 16.1, "Si": 34.8, "Se": 31.9}}, "structure": {"origin_choice": 2, "cell": {"a": 5.81, "c": 11.712}, "sites": [["Y", "8e", 0, 0.25, 0.1197], ["Si", "4a", 0, 0.75, 0.125], ["Se", "4b", 0, 0.25, 0.375]], "relaxed_in": "r²SCAN", "starting_structure": "a calculated one from the Alexandria database"}, "ground_state": {"method": "r²SCAN", "program": "our DFT code", "energy_above_hull_meV_per_atom": 12, "magnetic_order": "none"}, "run_times": {"this_property": ["Our DFT code, r²SCAN single point with Bader charges (8 atoms, 432 k-points): 16 s on 4 vCPUs (AMD EPYC)."]}}